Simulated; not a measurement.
{"formula": "KPH2S2", "space_group": "C2/c", "property": "spin–orbit splittings at the band edges", "method": {"name": "r²SCAN with spin–orbit coupling", "program": "dft", "known_error": "In our tests on 11 semiconductors with no atom heavier than tellurium, r²SCAN's split-off energies were typically 5% under the measured ones (in Carrier and Wei, arXiv:cond-mat/0403409), while its gaps are usually too narrow, and its spin splittings have had only one test against measurement (Sakano et al., arXiv:1205.3005)."}, "notes": ["The bands, and so the gap, were made self-consistent with spin–orbit coupling, with no atom moved.", "The crystal has an inversion, which with time reversal keeps every level twofold, so no band's spins are split.", "Coordinates of k are in the reciprocal axes of the conventional cell.", "The remaining notes are on the crystal's structure and ground state.", "The gap in r²SCAN is typically 20 to 30% too narrow, by our tests."], "caution": "The crystal's structure or ground state is in some doubt; see the notes after the results.", "values": {"r²SCAN_gap_without_the_coupling_eV": 3.86, "r²SCAN_gap_with_the_coupling_eV": 3.85, "valence_top_at": "near k = (0.71, 0, −0.18)", "conduction_bottom_at": "near k = (1, 0, −0.46)", "valence_spin_splitting_meV": 0, "valence_spin_splitting_coefficient_α_eV_Å": 0, "conduction_spin_splitting_meV": 0, "conduction_spin_splitting_coefficient_α_eV_Å": 0}, "structure": {"cell": {"a": 9.005, "b": 8.418, "c": 7.9, "beta": 117.35}, "sites": [["K", "4e", 0, 0.1096, 0.25], ["P", "4e", 0, 0.6623, 0.25], ["H", "8f", 0.0892, 0.4442, 0.9013], ["S", "8f", 0.1629, 0.2153, 0.6949]], "relaxed_in": "r²SCAN", "starting_structure": "a calculated one, made by putting other elements into a structure from the Materials Project or the Crystallography Open Database and relaxing it with the learned potential PET-OMat"}, "ground_state": {"method": "r²SCAN", "program": "dft", "energy_above_hull_meV_per_atom": 0, "magnetic_order": "none"}, "notes_on_the_results": {"notes": ["Without the coupling, neither edge is a threefold level that lies clear of the other bands, so no split-off energy is given.", "The remaining notes are on the crystal's structure and ground state.", "The crystal's relaxation moved far from the starting structure."]}, "run_times": {"this_property": ["r²SCAN+SOC single point with band energies (12 atoms, 36 k-points, with a search for the band edges over many further k-points): 11 s on 16 vCPUs (Intel Xeon)."]}}